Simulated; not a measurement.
{"formula": "GdAg2In", "space_group": "Fm-3m", "property": "Raman spectrum", "method": {"name": "harmonic modes at Γ, from force constants by displacements in r²SCAN", "program": "The DFT code, with our own scripts for the modes and their symmetries", "known_error": "In our tests on 8 metals, half of 23 measured Raman lines were met within 2.1%, but three were 13 to 15% off."}, "notes": ["The lines' areas aren't calculated.", "The magnetic order has less symmetry than the atoms, and the modes are averaged over its domains, so any splitting that it causes is left out.", "Scattering by magnons is left out.", "The k-points can move a metal's low modes far: in our tests a denser mesh raised one by half in one metal, and made a large imaginary one real in another.", "The remaining notes are on the crystal's structure and ground state.", "r²SCAN can choose the wrong magnetic order in a metal."], "caution": "Some of these results are doubtful; see the notes after them.", "values": {"lines_allowed_by_symmetry": 1, "strongest_line_cm-1": 87, "strongest_line_percent_of_area": null, "strongest_line_efficiency_1e-9_per_cm_per_sr": null, "total_efficiency_1e-9_per_cm_per_sr": null, "lines": [{"frequency_cm-1": 87, "symmetry": "T2g", "kinetic_energy_and_motion": "Ag 100%"}], "optical_modes_by_where_symmetry_allows_them": {"Raman": "T2g", "infrared": "2T1u"}}, "structure": {"cell": {"a": 6.994}, "sites": [["Gd", "4a", 0, 0, 0], ["Ag", "8c", 0.25, 0.25, 0.25], ["In", "4b", 0.5, 0.5, 0.5]], "relaxed_in": "r²SCAN", "starting_structure": "a measured one from the Crystallography Open Database"}, "ground_state": {"method": "r²SCAN", "program": "dft", "energy_above_hull_meV_per_atom": 0, "magnetic_order": "antiferromagnetic"}, "notes_on_the_results": {"notes": ["In r²SCAN the crystal has no gap, so any laser would be in resonance.", "A separate calculation of its harmonic spectrum, by frozen waves, found no imaginary mode at its own wavevectors."]}, "run_times": {"this_property": ["r²SCAN finite-difference Γ-point phonons with their ground state (8 atoms, 500 k-points, spin-polarised): 8.5 min on 16 vCPUs (Intel Xeon)."]}}